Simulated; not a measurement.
{"formula": "ErNiBC", "space_group": "P4/nmm", "property": "electric field gradients and quadrupole couplings", "method": {"name": "r²SCAN", "program": "our DFT code", "known_error": "In our tests on 74 crystals, 83 quadrupole couplings of various elements lay typically 10% from the measured ones, and within 25% four times in five, though small ones can be far off."}, "notes": ["The gradients are for atoms at rest. Vzz is the tensor's principal value of largest size. A coupling is the size of eQVzz/h, for the isotope's tabulated quadrupole moment Q (Stone, IAEA, INDC(NDS)-0833, 2021).", "The gradient at Ni is less sure than the known error says. In our repeats of gradients over 0.3 × 10²¹ V/m² that passed our other checks, our DFT code's and VASP's sizes differed by over a quarter at 17 of 48 sites of Ni and 12 of 44 of Ir, against 4% of all others.", "In our tests on five metals of lanthanides with 4f in the core, each relaxed in both codes, our DFT code's and VASP's gradients at atoms other than the lanthanide and Pt differed by up to a quarter, and small ones and their asymmetries by more.", "Any hyperfine field from the 4f moments of Er is left out.", "The remaining notes are on the crystal's structure and ground state.", "Er is calculated as trivalent, with its 4f electrons held in the core, so their moment and levels are left out. Its PAW file is pslibrary's, regenerated with an added f projector that was set by agreement with VASP."], "caution": "Some of these results are doubtful; see the notes after them.", "structure": {"origin_choice": 2, "cell": {"a": 3.531, "c": 7.51}, "sites": [["Er", "2c", 0.25, 0.25, 0.336], ["Ni", "2a", 0.75, 0.25, 0], ["B", "2c", 0.25, 0.25, 0.8532], ["C", "2c", 0.25, 0.25, 0.6547]], "relaxed_in": "r²SCAN", "starting_structure": "a calculated one from the Open Quantum Materials Database"}, "values": {"sites": {"Er": {"Vzz_1e21_V_per_m2": null}, "Ni": {"Vzz_1e21_V_per_m2": 3.78, "asymmetry": 0.0, "isotope": "61Ni", "quadrupole_coupling_size_MHz": 14.8, "highest_NQR_line_MHz": 7.41}, "B": {"Vzz_1e21_V_per_m2": -1.62, "asymmetry": 0.0, "Vzz_axis": "along c (towards a neighbouring C)", "isotope": "11B", "quadrupole_coupling_size_MHz": 1.59, "highest_NQR_line_MHz": 0.797}, "C": {"Vzz_1e21_V_per_m2": -1.62, "asymmetry": 0.0}}}, "ground_state": {"method": "r²SCAN", "program": "our DFT code", "energy_above_hull_meV_per_atom": 0, "magnetic_order_without_4f_moments": "none"}, "notes_on_the_results": {"notes": ["In 10²¹ V/m², Vzz comes out as +8.85 (asymmetry 0.00) at Er. That isn't given as a value, since the 4f electrons are frozen as a round shell, which leaves out their own gradient.", "By Löwdin's projections, B's p orbital along the axis of Vzz holds 0.98 electrons, and the two across it 0.85 each on average. These counts move charge from anions to cations, so they compare only between sites with like neighbours, and to about 0.03 electron. In our tests an imbalance of under 0.2 electron followed the gradient poorly.", "At Ni and C, a coarser mesh of k-points may change the gradient by up to a quarter, or by 0.04 × 10²¹ V/m² where it is small."]}, "run_times": {"this_property": ["Our DFT code, r²SCAN single point with electric field gradients (8 atoms, 4,332 k-points): 15 s on 16 vCPUs (AMD EPYC).", "Our DFT code, r²SCAN single point with electric field gradients (8 atoms, 1,960 k-points): 17 s on 4 vCPUs (AMD EPYC).", "Our DFT code, r²SCAN single point (8 atoms, 968 k-points): 16 s on 4 vCPUs (AMD EPYC).", "Together these used 6.2 vCPU-minutes."]}}